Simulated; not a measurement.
{"material": "amorphous SiO₂/largely crystalline HfO₂ with an oxide layer of 75% Sn and 25% Ca", "family": "dipole layers between amorphous silica and largely crystalline hafnia", "design": {"dopant": "Ca", "codopant": "Sn", "share": 75}, "added_cations_1e14_per_cm2": {"Ca": 1.81, "Sn": 5.44}, "method": "Learned potentials made this structure. NEP89 quenched the two films, and PET-MAD relaxed them, and then, with every mass set to 25 u, melted the middle of the stack at 5000 K, held it at 3200 K for 4.5 ps, cooled it to 1400 K in 9 ps and then to 100 K, and relaxed it. r²SCAN at 500 eV (PAW, Γ point, dipole correction) then relaxed it for up to 12 steps, towards 0.12 eV/Å. Atoms tagged 0 stayed where the potentials put them, and those tagged 2 moved as one body. The undoped stacks' and crystalline oxides' values were calculated beforehand in the DFT code, with the same PAW files. A threshold shift is the vacuum step of a blank, which is the same stack with a layer of HfO₂, less this stack's.", "check_against_measurements": "This method missed its check: for six elements, differences between mean shifts were 0.32 V off, where 0.25 was allowed and predicting no change gives 0.44. That supports a large change's direction, and not its size. The other quantities are unchecked. No measured shift was compared for Ca. No measured shift was compared for Sn.", "limits": "There is no silicon channel, gate metal or fixed charge, and the layer was put at the interface by hand. The potentials have no explicit long-range electrostatics. PET-MAD's energies favour large dipoles more than r²SCAN's do, so it probably exaggerates differences between layers. The slab's free faces can set its gap. The melt's height is fixed by an assumed volume for each oxide, which the added thickness mostly repeats.", "note": "This is one small glass. Its step scatters from glass to glass by 0.6 to 1.2 V, depending on the layer, so only the mean of many is a prediction. A state's shares are as the DFT code divides it among the atoms, and another division would give other shares.", "zero_of_the_shifts": "The blank only adds HfO₂ to HfO₂, which should shift nothing, yet its vacuum step lies 0.26 ± 0.05 V from that of the stack with no layer, for an unknown cause. So the zero of these shifts is unsure by about that much, and those from the blank were mostly more negative than the measured ones. This layer's mean shift is negative from the blank and positive from the stack with no layer, so the calculation doesn't show which way it moves a threshold.", "threshold_shift_of_all_cells_V": {"mean": -0.205, "standard_error": 0.081, "cells": 120, "mean_from_the_stack_with_no_layer": 0.043}, "r2SCAN": {"vacuum_step_hafnia_less_silica_eV": -1.183, "slab_gap_eV": 3.184, "highest_filled_state_shares": {"O": 0.95, "Si": 0.0, "Hf": 0.03, "Ca": 0.0, "Sn": 0.02}, "lowest_empty_state_shares": {"O": 0.58, "Si": 0.03, "Hf": 0.07, "Ca": 0.01, "Sn": 0.31}, "threshold_shift_V": -0.594, "largest_force_left_eV_per_angstrom": 0.103, "dopants": {"Ca": {"effective_coordination_number": 5.08, "oxygen_bond_angstrom": 2.346, "share_of_its_oxygens_on_Si": 0.3, "share_of_its_oxygens_on_Hf": 0.8}, "Sn": {"effective_coordination_number": 4.78, "oxygen_bond_angstrom": 2.01, "share_of_its_oxygens_on_Si": 0.35, "share_of_its_oxygens_on_Hf": 0.73}}, "Si_O_Si_bridges": 40, "oxygens_on_one_Si": 16, "O_O_bonds": 0}, "structure_from_the_learned_potentials": {"cell_angstrom": [10.5, 10.5, 30.0], "elements": "O O Si O Si Si Si O O O O Si O O O O O O O Si O Si O Si O Si Si O O Si O Si O O O O O Si O O Si O Si Si O O Si O O O O Si Si O O O Si O Si O O O O O O O O Si O Si Si O O O O O Hf O O Hf Hf Hf O O Hf O O O O O Hf O O Hf Hf Hf Hf O O O O O Hf O Hf O O O Hf O O O O O O O Hf Hf Hf Hf Hf O Hf Hf O O O O O O Hf O O Hf O O O Hf O O Hf O O O Ca O Sn O O O O Sn O O O Sn O O Sn Sn O O O Sn O Ca", "tags": "1010111001001001011010101001001001000011101110100000010011100111011000101121211111112112222112121211112112212112222211111121211111112111122111111111111111111111111111", "positions_angstrom": [[3.505, 1.709, 10.388], [4.858, 1.587, 7.905], [4.215, 7.709, 10.349], [4.294, 5.002, 6.983], [0.692, 3.863, 11.766], [3.581, 3.189, 11.192], [3.836, 4.955, 18.524], [9.667, 4.363, 6.387], [8.791, 8.791, 8.531], [0.573, 2.428, 12.459], [9.619, 6.216, 8.051], [8.195, 3.984, 7.008], [2.776, 8.134, 10.97], [8.882, 0.385, 5.436], [7.023, 5.058, 6.652], [7.853, 2.592, 10.861], [2.601, 3.229, 6.172], [4.886, 7.907, 14.415], [4.958, 3.91, 10.619], [2.325, 1.642, 6.272], [3.251, 4.395, 19.963], [7.65, 1.052, 6.282], [6.459, 9.653, 15.924], [9.894, 7.629, 8.787], [6.506, 9.387, 13.239], [5.708, 5.776, 7.24], [1.197, 8.036, 6.511], [0.127, 8.336, 12.691], [0.794, 8.129, 8.109], [0.125, 5.529, 6.957], [5.375, 8.769, 10.743], [8.999, 10.402, 8.536], [2.305, 1.253, 7.875], [2.164, 4.046, 11.09], [0.942, 1.291, 5.53], [7.701, 0.554, 7.834], [5.988, 5.991, 8.828], [3.509, 1.893, 8.782], [6.812, 0.26, 10.955], [8.04, 8.496, 11.444], [5.778, 5.276, 10.298], [0.524, 9.231, 5.659], [6.64, 9.3, 11.591], [3.498, 8.148, 15.185], [7.104, 6.387, 15.83], [8.339, 3.732, 8.605], [9.437, 5.249, 13.613], [3.242, 3.494, 8.792], [4.696, 9.592, 7.348], [5.389, 7.23, 6.578], [7.774, 2.646, 6.229], [4.857, 0.524, 6.647], [4.173, 8.086, 7.256], [8.813, 6.581, 12.884], [3.883, 7.493, 8.75], [3.593, 0.827, 5.663], [8.433, 3.943, 10.214], [2.183, 7.988, 14.217], [9.404, 7.697, 11.831], [1.544, 5.079, 7.617], [6.196, 0.616, 5.748], [9.983, 4.148, 10.668], [7.352, 5.074, 10.701], [10.026, 7.311, 10.377], [0.556, 6.672, 5.89], [9.248, 0.463, 10.042], [3.766, 10.195, 13.087], [10.387, 0.167, 6.016], [2.803, 8.039, 6.395], [2.924, 4.26, 7.387], [8.209, 1.056, 11.158], [10.269, 0.291, 7.626], [5.035, 2.645, 21.308], [8.473, 0.822, 21.748], [6.084, 4.406, 22.74], [9.737, 5.361, 15.218], [1.809, 6.152, 23.717], [5.013, 6.153, 21.338], [0.565, 0.162, 15.809], [1.457, 6.093, 19.957], [5.021, 10.483, 14.536], [0.237, 8.939, 14.931], [8.007, 0.828, 17.98], [8.476, 8.022, 21.776], [9.494, 0.903, 23.495], [9.996, 6.275, 18.732], [0.585, 0.966, 20.505], [6.082, 0.905, 22.747], [8.28, 2.653, 23.842], [3.139, 7.904, 23.678], [6.972, 6.158, 22.122], [2.06, 3.104, 15.028], [7.456, 9.59, 20.006], [1.81, 9.649, 23.72], [4.077, 7.892, 21.869], [6.973, 2.654, 22.122], [1.524, 2.598, 19.852], [8.278, 6.147, 23.837], [7.766, 6.182, 20.211], [8.117, 4.755, 17.749], [4.947, 9.633, 18.262], [8.831, 8.282, 15.158], [9.496, 4.404, 23.482], [7.705, 2.724, 20.168], [8.891, 4.439, 19.717], [3.135, 0.901, 23.668], [0.058, 2.645, 22.779], [4.236, 1.432, 15.976], [6.973, 9.655, 22.125], [8.494, 4.418, 21.778], [2.494, 6.111, 21.827], [8.278, 9.649, 23.848], [0.057, 6.151, 22.781], [0.056, 9.649, 22.79], [6.082, 7.905, 22.749], [0.77, 4.398, 24.555], [4.108, 4.38, 21.893], [4.055, 0.912, 21.781], [6.21, 4.673, 16.621], [9.105, 6.618, 16.771], [3.229, 0.696, 17.681], [3.566, 9.618, 15.858], [9.495, 7.904, 23.491], [9.001, 7.9, 19.798], [3.137, 4.405, 23.667], [0.501, 7.793, 20.509], [2.534, 2.664, 21.805], [2.507, 9.633, 21.826], [1.014, 10.414, 13.42], [9.968, 2.656, 18.969], [7.787, 2.416, 13.936], [4.989, 9.635, 21.328], [0.769, 0.904, 24.564], [9.03, 0.986, 19.777], [2.027, 2.197, 17.956], [8.32, 4.15, 13.26], [4.818, 6.362, 11.041], [1.808, 2.65, 23.715], [0.768, 7.898, 24.562], [4.73, 4.688, 15.213], [1.394, 9.614, 20.047], [4.741, 3.84, 17.808], [5.816, 1.748, 13.951], [0.417, 7.462, 16.318], [1.691, 5.502, 15.753], [3.173, 0.904, 19.815], [6.902, 8.048, 14.755], [3.301, 7.118, 16.396], [3.729, 2.872, 12.737], [9.961, 9.675, 19.279], [0.419, 5.0, 12.947], [3.776, 7.993, 18.141], [4.848, 6.264, 18.389], [8.565, 0.977, 12.72], [7.087, 3.169, 15.772], [2.181, 9.168, 12.482], [3.014, 7.764, 19.959], [9.493, 2.207, 14.942], [6.938, 9.696, 17.948], [0.797, 1.677, 14.325], [0.485, 4.412, 20.357], [2.316, 5.523, 18.088], [8.066, 8.028, 17.901], [4.083, 2.954, 14.64], [2.236, 9.479, 18.174], [8.918, 2.631, 16.97]]}, "structure_after_r2SCAN": {"cell_angstrom": [10.5, 10.5, 30.0], "elements": "O O Si O Si Si Si O O O O Si O O O O O O O Si O Si O Si O Si Si O O Si O Si O O O O O Si O O Si O Si Si O O Si O O O O Si Si O O O Si O Si O O O O O O O O Si O Si Si O O O O O Hf O O Hf Hf Hf O O Hf O O O O O Hf O O Hf Hf Hf Hf O O O O O Hf O Hf O O O Hf O O O O O O O Hf Hf Hf Hf Hf O Hf Hf O O O O O O Hf O O Hf O O O Hf O O Hf O O O Ca O Sn O O O O Sn O O O Sn O O Sn Sn O O O Sn O Ca", "tags": "1010111001001001011010101001001001000011101110100000010011100111011000101121211111112112222112121211112112212112222211111121211111112111122111111111111111111111111111", "positions_angstrom": [[3.502, 1.719, 10.385], [4.858, 1.587, 7.905], [4.223, 7.717, 10.337], [4.294, 5.002, 6.983], [0.71, 3.923, 11.707], [3.586, 3.214, 11.159], [3.86, 4.908, 18.374], [9.667, 4.363, 6.387], [8.791, 8.791, 8.531], [0.565, 2.5, 12.415], [9.619, 6.216, 8.051], [8.195, 3.984, 7.008], [2.792, 8.152, 10.958], [8.882, 0.385, 5.436], [7.023, 5.058, 6.652], [7.906, 2.619, 10.904], [2.601, 3.229, 6.172], [4.91, 7.942, 14.339], [4.98, 3.921, 10.601], [2.325, 1.642, 6.272], [3.287, 4.357, 19.818], [7.65, 1.052, 6.282], [6.49, 9.655, 15.829], [9.894, 7.629, 8.787], [6.527, 9.404, 13.153], [5.708, 5.776, 7.24], [1.197, 8.036, 6.511], [0.108, 8.45, 12.642], [0.794, 8.129, 8.109], [0.125, 5.529, 6.957], [5.394, 8.785, 10.667], [8.999, 10.402, 8.536], [2.305, 1.253, 7.875], [2.185, 4.094, 11.043], [0.942, 1.291, 5.53], [7.701, 0.554, 7.834], [5.988, 5.991, 8.828], [3.509, 1.893, 8.782], [6.824, 0.298, 10.89], [8.052, 8.534, 11.354], [5.791, 5.293, 10.298], [0.524, 9.231, 5.659], [6.648, 9.332, 11.51], [3.511, 8.181, 15.083], [7.142, 6.401, 15.721], [8.339, 3.732, 8.605], [9.462, 5.308, 13.535], [3.242, 3.494, 8.792], [4.696, 9.592, 7.348], [5.389, 7.23, 6.578], [7.774, 2.646, 6.229], [4.857, 0.524, 6.647], [4.173, 8.086, 7.256], [8.824, 6.656, 12.851], [3.883, 7.493, 8.75], [3.593, 0.827, 5.663], [8.449, 3.968, 10.206], [2.196, 8.037, 14.118], [9.412, 7.762, 11.792], [1.544, 5.079, 7.617], [6.196, 0.616, 5.748], [10.004, 4.198, 10.608], [7.367, 5.096, 10.692], [10.049, 7.319, 10.368], [0.556, 6.672, 5.89], [9.272, 0.479, 10.028], [3.816, 10.235, 12.986], [10.387, 0.167, 6.016], [2.803, 8.039, 6.395], [2.924, 4.26, 7.387], [8.231, 1.062, 11.142], [10.269, 0.291, 7.626], [5.065, 2.576, 21.169], [8.494, 0.754, 21.616], [6.106, 4.335, 22.607], [9.777, 5.383, 15.129], [1.831, 6.081, 23.584], [5.048, 6.082, 21.196], [0.553, 0.231, 15.743], [1.489, 6.04, 19.826], [5.061, 10.513, 14.444], [0.24, 8.999, 14.862], [8.034, 0.784, 17.87], [8.494, 7.963, 21.648], [9.516, 0.833, 23.362], [10.035, 6.236, 18.605], [0.61, 0.912, 20.391], [6.104, 0.834, 22.614], [8.302, 2.582, 23.708], [3.16, 7.833, 23.545], [6.994, 6.087, 21.989], [2.106, 3.157, 14.966], [7.479, 9.529, 19.88], [1.831, 9.578, 23.587], [4.11, 7.818, 21.748], [6.994, 2.584, 21.989], [1.552, 2.535, 19.721], [8.3, 6.077, 23.704], [7.798, 6.126, 20.087], [8.134, 4.727, 17.643], [4.976, 9.582, 18.127], [8.844, 8.332, 15.079], [9.518, 4.333, 23.349], [7.737, 2.665, 20.037], [8.927, 4.388, 19.599], [3.156, 0.831, 23.535], [0.079, 2.575, 22.645], [4.275, 1.445, 15.889], [6.994, 9.585, 21.992], [8.509, 4.355, 21.648], [2.531, 6.039, 21.697], [8.3, 9.579, 23.714], [0.078, 6.08, 22.648], [0.078, 9.579, 22.657], [6.104, 7.835, 22.616], [0.791, 4.328, 24.421], [4.134, 4.31, 21.761], [4.08, 0.842, 21.649], [6.25, 4.688, 16.523], [9.143, 6.628, 16.666], [3.24, 0.641, 17.54], [3.561, 9.66, 15.738], [9.516, 7.833, 23.357], [9.035, 7.85, 19.683], [3.158, 4.335, 23.533], [0.532, 7.734, 20.404], [2.565, 2.604, 21.672], [2.537, 9.563, 21.697], [1.085, 10.504, 13.371], [10.003, 2.61, 18.848], [7.814, 2.473, 13.816], [5.016, 9.563, 21.19], [0.791, 0.833, 24.431], [9.069, 0.936, 19.656], [2.041, 2.136, 17.825], [8.348, 4.218, 13.166], [4.836, 6.381, 11.044], [1.83, 2.58, 23.582], [0.79, 7.827, 24.429], [4.785, 4.736, 15.1], [1.416, 9.557, 19.928], [4.772, 3.796, 17.665], [5.84, 1.782, 13.852], [0.436, 7.503, 16.224], [1.72, 5.526, 15.62], [3.193, 0.85, 19.686], [6.926, 8.06, 14.652], [3.297, 7.148, 16.282], [3.718, 2.908, 12.703], [9.995, 9.619, 19.16], [0.442, 5.086, 12.86], [3.807, 7.954, 18.034], [4.876, 6.219, 18.226], [8.574, 0.939, 12.702], [7.107, 3.186, 15.652], [2.202, 9.245, 12.423], [3.049, 7.693, 19.834], [9.512, 2.304, 14.834], [6.959, 9.663, 17.841], [0.824, 1.751, 14.276], [0.518, 4.366, 20.238], [2.344, 5.476, 17.938], [8.088, 8.003, 17.796], [4.131, 2.984, 14.588], [2.258, 9.412, 18.063], [8.912, 2.594, 16.872]]}, "run_times": ["melt and quench of 2 cells with the learned potential PET-MAD, 64 runs (166 atoms): 2,030 to 5,473 s each on 4 vCPUs (AMD EPYC, Intel Xeon).", "r²SCAN relaxation, 126 runs (166 atoms): 122 to 878 s each on 16 vCPUs (AMD EPYC, Intel Xeon).", "HSE06 single point, 4 runs (166 atoms): 543 to 712 s each on 16 vCPUs (AMD EPYC, Intel Xeon)."]}